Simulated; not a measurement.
{"formula": "Ba4CaIr3O12", "space_group": "C2/m", "property": "electric field gradients and quadrupole couplings", "method": {"name": "r²SCAN", "program": "dft", "known_error": "These runs use the DFT code's usual PAW data, as the ground state did."}, "notes": ["The gradients are for atoms at rest. Vzz is the tensor's principal value of largest size. A coupling is the size of eQVzz/h, for the isotope's tabulated quadrupole moment Q (Stone, IAEA, INDC(NDS)-0833, 2021). A site's number counts its element's sites in the structure's order.", "Spin–orbit coupling is left out, which can move the gradients at and beside Ir. In our tests it moved some heavy elements' by next to nothing, and Bi's in Bi₂Se₃ by over half.", "The gradients are those of the magnetic state, whose order, uneven filling of the orbitals or slight distortion can give a site a gradient or an asymmetry that the structure's symmetry forbids. Where it makes a site's atoms differ, the largest is given. An NQR line leaves out the hyperfine field of that order, which would split it.", "The gradient at Ir depends on how its open d shell is filled, which spin–orbit coupling, left out here, can change. In our tests on four salts of Fe with nearly degenerate d orbitals, the splittings were mostly 1.6 to 3 times too large.", "The remaining notes are on the crystal's structure and ground state.", "Without a U, r²SCAN can turn an insulating oxide or halide with moments into a metal.", "The magnetic orders were compared without spin–orbit coupling, which is strong on Ir, and can change which is lowest.", "r²SCAN can give a metal moments that are too large, or that the real one lacks, and can choose the wrong order."], "structure": {"cell": {"a": 10.231, "b": 5.866, "c": 10.557, "beta": 111.73}, "sites": [["Ba", "4i", 0.1289, 0, 0.3817], ["Ba", "4i", 0.2827, 0, 0.8655], ["Ca", "2a", 0, 0, 0], ["Ir", "2d", 0, 0.5, 0.5], ["Ir", "4i", 0.4252, 0, 0.2412], ["O", "4i", 0.2351, 0, 0.1123], ["O", "4i", 0.3761, 0, 0.6113], ["O", "8j", 0.0228, 0.2665, 0.8573], ["O", "8j", 0.1192, 0.2683, 0.6364]], "relaxed_in": "r²SCAN", "starting_structure": "a guess, made by putting other elements into another crystal's structure, and relaxing or resizing it with learned potentials"}, "values": {"sites": {"Ba1": {"Vzz_1e21_V_per_m2": 6.75, "asymmetry": 0.29, "isotope": "137Ba", "quadrupole_coupling_size_MHz": 38.5, "highest_NQR_line_MHz": 19.5}, "Ba2": {"Vzz_1e21_V_per_m2": 3.43, "asymmetry": 0.1, "isotope": "137Ba", "quadrupole_coupling_size_MHz": 19.6, "highest_NQR_line_MHz": 9.81}, "Ca": {"Vzz_1e21_V_per_m2": -0.31, "asymmetry": 0.41, "isotope": "43Ca", "quadrupole_coupling_size_MHz": 0.303, "highest_NQR_line_MHz": 0.064}, "Ir1": {"Vzz_1e21_V_per_m2": 26.0, "asymmetry": 0.1, "Vzz_axis": "at 50° to its shortest bond (to O)", "isotope": "191Ir", "quadrupole_coupling_size_MHz": 513, "highest_NQR_line_MHz": 257}, "Ir2": {"Vzz_1e21_V_per_m2": 8.04, "asymmetry": 0.09, "Vzz_axis": "at 47° to its shortest bond (to O)", "isotope": "191Ir", "quadrupole_coupling_size_MHz": 159, "highest_NQR_line_MHz": 79.4}, "O1": {"Vzz_1e21_V_per_m2": 8.44, "asymmetry": 0.13, "isotope": "17O", "quadrupole_coupling_size_MHz": 5.22, "highest_NQR_line_MHz": 1.56}, "O2": {"Vzz_1e21_V_per_m2": -8.79, "asymmetry": 0.18, "isotope": "17O", "quadrupole_coupling_size_MHz": 5.44, "highest_NQR_line_MHz": 1.62}, "O3": {"Vzz_1e21_V_per_m2": 7.86, "asymmetry": 0.33, "isotope": "17O", "quadrupole_coupling_size_MHz": 4.86, "highest_NQR_line_MHz": 1.43}, "O4": {"Vzz_1e21_V_per_m2": -8.05, "asymmetry": 0.22, "isotope": "17O", "quadrupole_coupling_size_MHz": 4.98, "highest_NQR_line_MHz": 1.48}}}, "ground_state": {"method": "r²SCAN", "program": "dft", "energy_above_hull_meV_per_atom": 2, "magnetic_order": "antiferromagnetic"}, "notes_on_the_results": {"notes": ["By Löwdin's projections in the DFT code, Ir1's d orbitals hold 7.10 electrons, and dxy + dx²−y² − (dxz + dyz)/2 − dz² is +0.43, with z along the axis of Vzz; Ir2's d orbitals hold 6.82 electrons, and dxy + dx²−y² − (dxz + dyz)/2 − dz² is +0.12, with z along the axis of Vzz. These counts move charge from anions to cations, so they compare only between sites with like neighbours, and to about 0.03 electron. A positive imbalance makes Vzz more positive, but uneven p orbitals, which aren't counted, often outweigh it.", "The gradient at Ir1 and Ir2 is less sure than the known error says.", "At Ba1, Ba2, Ca, O1, O2, O3 and O4, a coarser mesh of k-points may change the gradient by up to a quarter, or by 0.04 × 10²¹ V/m² where it is small."]}, "run_times": {"this_property": ["r²SCAN single point with electric field gradients (40 atoms, 192 k-points, spin-polarised): 1.7 min on 16 vCPUs (Intel Xeon).", "r²SCAN single point with electric field gradients on a coarser k-mesh as a check (40 atoms, 98 k-points, spin-polarised): 2.7 min on 16 vCPUs (Intel Xeon).", "r²SCAN single point (40 atoms, 200 k-points, spin-polarised): 3.5 min on 16 vCPUs (AMD EPYC).", "Together these used 2.1 vCPU-hours."]}}